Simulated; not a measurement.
{"conductor": "Mo (bcc)", "boundary": "Σ31 (7-32)[11-2] symmetric tilt boundary", "disorientation_deg": 52.2, "series": ["The resistance of grain boundaries in Mo (bcc): symmetric tilt about [11-2]", "The resistance of the Σ31 (7-32)[11-2] symmetric tilt boundary in cubic conductors"], "method": "Landauer transmission at zero bias between two semi-infinite perfect crystals, from plane-wave PAW DFT in our DFT code, in r²SCAN, PBEsol and LAK (the meta-GGA of Lebeda, Aschebrock and Kümmel), all on one structure. The junction's potential comes from a slab of 120 atoms, with about 15 Å or more of each crystal, k-points that span 38 Å or more, a Gaussian smearing of 0.1 eV and no search for lower electronic states. The program then solved that slab again with Fermi–Dirac occupations at 300 K, on k-points that it chose for an error of 1% in the resistance (320 inequivalent ones in r²SCAN, where the table of runs counts the first run's). Each crystal's potential comes from a bulk run of its own. The plane waves fade out smoothly around 450 eV in r²SCAN, 300 eV in PBEsol and 570 eV in LAK. The conductance per area, G, is averaged over the electrons' energies at 300 K, with the atoms at rest, and is summed over 740 inequivalent k-points in r²SCAN, which the program refined. With G₁ and G₂ the perfect crystals' ballistic conductances, the specific resistance is 1/G − (1/G₁ + 1/G₂)/2, a formula that takes the arriving electrons' directions to be randomised. 1 fΩ m² is 10⁻¹⁵ Ω m².", "structure_found_by": "The clean boundary is flat, ordered and at 0 K. 1,570 trials on interatomic potentials, ranked by the learned potential PET-MAD, proposed its forms. r²SCAN relaxed the best in a periodic bicrystal, whose boundaries are about 13 Å apart, and this is the lowest that ended soundly, or the simplest that ties with it. It was then set between two perfect crystals at r²SCAN's lattice, which were held at the offset of that bicrystal's grains, and r²SCAN relaxed the 19 Å between them again, in a slab with about 7 Å or more of each.", "tests": "On 15 ordered grain boundaries in 11 conductors, 25 Å of each crystal in the slab changed the resistance by at most 0.5%. Relaxing a region about 10 Å thicker around each of those boundaries changed its resistance by at most 2%. As a second code, SIESTA with TBtrans repeated 200 of our smaller ordered boundaries in PBEsol, on the same structures and by the same formula. Of those, 95 had a guest, and 183 were drawn at random. It gave no result on 2 more. Our DFT code's whole resistance differed from SIESTA's by a median 1.3%, and by at most 20%.", "lab_check": "This method missed its lab check. As a share of what measured polycrystals show for each boundary crossed, which is itself uncertain by up to twofold, the median resistance of clean coincidence boundaries was about 90% in Al, 20% in Cu and 20% in Ni. Against less certain measurements it was about 50% in Au and 80% in Mo. Aluminium's coherent twin resisted 9 times as much as in its one measurement, in each of two programs. Earlier studies by this method missed too, as real boundaries in bulk metals resisted more than the calculated ones.", "results": {"r²SCAN": {"specific_resistance_fOhm_m2": 0.948, "conductance_per_fOhm_m2": 0.5648, "perfect_crystal's_ballistic_conductance_per_fOhm_m2": 1.22, "percent_of_channels_reflected": 53.6, "program's_estimate_of_the_k_sum's_error_in_the_conductance_percent": 0.7}, "PBEsol": {"specific_resistance_fOhm_m2": 0.913, "conductance_per_fOhm_m2": 0.5852, "perfect_crystal's_ballistic_conductance_per_fOhm_m2": 1.26, "percent_of_channels_reflected": 53.4, "program's_estimate_of_the_k_sum's_error_in_the_conductance_percent": 0.8}, "LAK": {"specific_resistance_fOhm_m2": 0.991, "conductance_per_fOhm_m2": 0.5417, "perfect_crystal's_ballistic_conductance_per_fOhm_m2": 1.17, "percent_of_channels_reflected": 53.7, "program's_estimate_of_the_k_sum's_error_in_the_conductance_percent": 0.7}}, "range_across_methods_as_percent_of_their_mean": 8.2, "resistivity_that_one_such_boundary_across_a_line_every_10_nm_would_add_uOhm_cm": {"r²SCAN": 9.48, "PBEsol": 9.13, "LAK": 9.91}, "copper_calculated_likewise": {"boundary": "Σ5 (210)[001] symmetric tilt boundary", "specific_resistance_fOhm_m2": {"r²SCAN": 0.142, "PBEsol": 0.14, "LAK": 0.146}, "this_boundary's_over_that": {"r²SCAN": 6.7, "PBEsol": 6.5, "LAK": 6.8}}, "the_boundary": {"about": "In r²SCAN, for the clean boundary in the periodic bicrystal. A bond joins atoms within 3.8 Å. An atom is disturbed if its neighbours lie, as a root mean square, over a tenth of the shortest bond from their places in either grain.", "lattice_constants_A": [3.151, 3.151, 3.151], "energy_J_m2": 2.084, "excess_volume_A3_per_A2": 0.26, "repeat's_area_A2": 39.1, "the_boundary's_plane_is": "no mirror or glide plane", "disturbed_atoms_per_nm2": 28.1, "net_bonds_missing_per_nm2": 5.1, "shortest_distances_A": {"bicrystal": {"Mo–Mo": 2.42}, "bulk": {"Mo–Mo": 2.73}}}, "its_electrons": {"method": "r²SCAN", "percent_reflected_at_0.15_eV_below_the_Fermi_level_at_it_and_0.15_eV_above": [52, 53, 54], "least_and_most_Bader_charge_e": {"between_the_crystals": {"Mo": [-0.09, 0.11]}, "in_the_lower_crystal": {"Mo": 0.01}}}, "structure": {"repeat_in_the_plane_A": [[7.7178, 0.0, 0.0], [1.2863, 5.0642, 0.0]], "lower_crystal": {"fills_the_heights_below_A": 3.575, "vectors_A": [[1.2863, 5.0642, 0.0], [-7.7178, 0.0, 0.0], [2.5726, 0.8168, 0.4001]], "atoms_A": [["Mo", 2.171, 2.944, 6.176]]}, "atoms_between_A": [["Mo", 3.459, 3.105, 3.773], ["Mo", 6.032, 3.923, 4.169], ["Mo", 8.606, 4.737, 4.568], ["Mo", 2.179, 0.492, 4.977], ["Mo", 4.751, 1.308, 5.374], ["Mo", 7.317, 2.124, 5.771], ["Mo", 2.177, 2.939, 6.174], ["Mo", 4.755, 3.757, 6.581], ["Mo", 7.313, 4.572, 6.975], ["Mo", 0.884, 0.324, 7.37], ["Mo", 3.474, 1.138, 7.79], ["Mo", 6.019, 1.959, 8.188], ["Mo", 0.866, 2.778, 8.532], ["Mo", 3.49, 3.579, 8.961], ["Mo", 6.038, 4.405, 9.447], ["Mo", 7.285, 0.172, 9.727], ["Mo", 2.217, 0.932, 10.112], ["Mo", 4.748, 1.803, 10.72], ["Mo", 7.295, 2.64, 10.942], ["Mo", 2.24, 3.359, 11.163], ["Mo", 4.614, 4.196, 12.064], ["Mo", 5.886, -0.006, 12.259], ["Mo", 0.834, 0.845, 12.326], ["Mo", 1.658, 3.426, 13.512], ["Mo", 6.764, 2.593, 13.647], ["Mo", 4.222, 1.748, 13.782], ["Mo", 1.757, 0.914, 14.601], ["Mo", 6.814, 0.173, 14.874], ["Mo", 5.554, 4.412, 15.104], ["Mo", 3.015, 3.56, 15.686], ["Mo", 8.082, 2.771, 16.096], ["Mo", 5.535, 1.947, 16.391], ["Mo", 2.999, 1.129, 16.837], ["Mo", 0.387, 0.321, 17.268], ["Mo", 6.821, 4.571, 17.624], ["Mo", 4.276, 3.75, 18.023], ["Mo", 1.689, 2.934, 18.445], ["Mo", 6.826, 2.117, 18.845], ["Mo", 4.268, 1.301, 19.238], ["Mo", 1.694, 0.486, 19.642], ["Mo", 8.119, 4.734, 20.044], ["Mo", 5.552, 3.917, 20.439], ["Mo", 2.981, 3.101, 20.835], ["Mo", 8.121, 2.28, 21.246], ["Mo", 5.547, 1.466, 21.646], ["Mo", 2.974, 0.648, 22.04]], "upper_crystal": {"fills_the_heights_above_A": 22.239, "vectors_A": [[-1.2863, -5.0642, 0.0], [7.7178, 0.0, 0.0], [-2.5726, -0.8168, 0.4001]], "atoms_A": [["Mo", 6.833, 2.12, 18.838]]}}, "run_times": ["r²SCAN relaxation between two leads, in our DFT code (80 atoms): 13 s on one H200.", "r²SCAN transmission in our DFT code (120 atoms): 547 s on one H200.", "PBEsol transmission in our DFT code (120 atoms): 340 s on one H200.", "LAK transmission in our DFT code (120 atoms): 1,834 s on one H200."]}